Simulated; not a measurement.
{"formula": "La2YCuTe5", "space_group": "Cmc2_1", "property": "electric field gradients and quadrupole couplings", "method": {"name": "r²SCAN+rVV10", "program": "dft", "known_error": "In our tests on 74 crystals, 83 quadrupole couplings of various elements lay typically 10% from the measured ones, and within 25% four times in five, though small ones can be far off."}, "notes": ["The gradients are for atoms at rest. Vzz is the tensor's principal value of largest size. A coupling is the size of eQVzz/h, for the isotope's tabulated quadrupole moment Q (Stone, IAEA, INDC(NDS)-0833, 2021). A site's number counts its element's sites in the structure's order.", "Spin–orbit coupling is left out, which can move the gradients at and beside Te. In our tests it moved some heavy elements' by next to nothing, and Bi's in Bi₂Se₃ by over half.", "The remaining notes are on the crystal's structure and ground state.", "r²SCAN+rVV10 puts Cu's and Ag's filled d levels too high, so such a compound's gap is typically 0.6 to 1.1 eV too narrow, and can close."], "caution": "The crystal's structure or ground state is in some doubt; see the notes after the results.", "structure": {"cell": {"a": 4.364, "b": 19.032, "c": 13.041}, "sites": [["La", "4a", 0, 0.1103, 0], ["La", "4a", 0, 0.1226, 0.3766], ["Y", "4a", 0, 0.1909, 0.6762], ["Cu", "4a", 0, 0.4302, 0.2337], ["Te", "4a", 0, 0.0402, 0.6321], ["Te", "4a", 0, 0.289, 0.015], ["Te", "4a", 0, 0.3107, 0.3398], ["Te", "4a", 0, 0.3543, 0.6855], ["Te", "4a", 0, 0.4999, 0.4051]], "relaxed_in": "r²SCAN+rVV10", "starting_structure": "a calculated one from the Alexandria database"}, "values": {"sites": {"La1": {"Vzz_1e21_V_per_m2": 3.99, "asymmetry": 0.57, "isotope": "139La", "quadrupole_coupling_size_MHz": 19.9, "highest_NQR_line_MHz": 4.12}, "La2": {"Vzz_1e21_V_per_m2": -5.95, "asymmetry": 0.19, "isotope": "139La", "quadrupole_coupling_size_MHz": 29.6, "highest_NQR_line_MHz": 6.32}, "Y": {"Vzz_1e21_V_per_m2": -2.55, "asymmetry": 0.27}, "Cu": {"Vzz_1e21_V_per_m2": 2.72, "asymmetry": 0.0, "Vzz_axis": "at 64° to its shortest bond (to Te)", "isotope": "63Cu", "quadrupole_coupling_size_MHz": 14.4, "highest_NQR_line_MHz": 7.22}, "Te1": {"Vzz_1e21_V_per_m2": -12.2, "asymmetry": 0.18}, "Te2": {"Vzz_1e21_V_per_m2": -7.38, "asymmetry": 0.08}, "Te3": {"Vzz_1e21_V_per_m2": 9.18, "asymmetry": 0.2}, "Te4": {"Vzz_1e21_V_per_m2": -8.92, "asymmetry": 0.64}, "Te5": {"Vzz_1e21_V_per_m2": -3.05, "asymmetry": 0.62}}}, "ground_state": {"method": "r²SCAN+rVV10", "program": "dft", "energy_above_hull_meV_per_atom": 11, "magnetic_order": "none"}, "notes_on_the_results": {"notes": ["Among the atoms of Cu, Vzz lies along 2 different directions.", "By Löwdin's projections, Cu's d orbitals hold 9.80 electrons, and dxy + dx²−y² − (dxz + dyz)/2 − dz² is +0.01, with z along the axis of Vzz. These counts move charge from anions to cations, so they compare only between sites with like neighbours, and to about 0.03 electron. A positive imbalance makes Vzz more positive, but uneven p orbitals, which aren't counted, often outweigh it.", "The remaining notes are on the crystal's structure and ground state.", "The ground state's band edges weren't searched for again with spin–orbit coupling, so its gap with that may be too wide."]}, "run_times": {"this_property": ["r²SCAN+rVV10 single point with electric field gradients (18 atoms, 80 k-points): 27 s on 16 vCPUs (AMD EPYC).", "r²SCAN+rVV10 single point (18 atoms, 80 k-points): 40 s on 16 vCPUs (AMD EPYC).", "Together these used 18 vCPU-minutes."]}}